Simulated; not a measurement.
{"formula": "C10H9ClN2O", "space_group": "P-1", "property": "electric field gradients and quadrupole couplings", "method": {"name": "r²SCAN+rVV10", "program": "dft", "known_error": "In our tests on 74 crystals, 83 quadrupole couplings of various elements lay typically 10% from the measured ones, and within 25% four times in five, though small ones can be far off."}, "notes": ["The gradients are for atoms at rest. Vzz is the tensor's principal value of largest size. A coupling is the size of eQVzz/h, for the isotope's tabulated quadrupole moment Q (Stone, IAEA, INDC(NDS)-0833, 2021). A site's number counts its element's sites in the structure's order.", "Our tests had no ²H, and no ¹⁴N in a molecule. Where water or a CH₃, NH₃ or NH₄ group turns, a measured coupling is an average, and can be far smaller.", "The remaining notes are on the crystal's structure and ground state.", "In a crystal of molecules, the gap in r²SCAN+rVV10 was typically 35 to 45% narrower than by G₀W₀ in our tests."], "caution": "Some of these results are doubtful; see the notes after them.", "structure": {"cell": {"a": 5.797, "b": 7.264, "c": 11.185, "alpha": 103.98, "beta": 96.09, "gamma": 101.19}, "sites": [["C", "2i", 0.0157, 0.2854, 0.047], ["C", "2i", 0.0114, 0.9117, 0.2013], ["C", "2i", 0.0265, 0.4496, 0.641], ["C", "2i", 0.1459, 0.583, 0.7558], ["C", "2i", 0.2017, 0.2122, 0.8634], ["C", "2i", 0.2123, 0.5887, 0.3542], ["C", "2i", 0.2148, 0.3111, 0.9874], ["C", "2i", 0.1985, 0.8386, 0.0197], ["C", "2i", 0.2118, 0.9366, 0.1441], ["C", "2i", 0.4141, 0.7143, 0.4498], ["H", "2i", 0.1101, 0.389, 0.5642], ["H", "2i", 0.3574, 0.2317, 0.8181], ["H", "2i", 0.3524, 0.8586, 0.9737], ["H", "2i", 0.3823, 0.4047, 0.0379], ["H", "2i", 0.3516, 0.769, 0.5372], ["H", "2i", 0.3765, 0.0368, 0.1944], ["H", "2i", 0.4023, 0.4363, 0.2294], ["H", "2i", 0.5013, 0.8383, 0.419], ["H", "2i", 0.5492, 0.6345, 0.4679], ["O", "2i", 0.3625, 0.6579, 0.7946], ["N", "2i", 0.034, 0.381, 0.1737], ["N", "2i", 0.2509, 0.493, 0.2407], ["Cl", "2i", 0.0262, 0.0391, 0.3562]], "relaxed_in": "r²SCAN+rVV10", "starting_structure": "a measured one from the Crystallography Open Database"}, "values": {"sites": {"C1": {"Vzz_1e21_V_per_m2": -3.02, "asymmetry": 0.26}, "C2": {"Vzz_1e21_V_per_m2": -3.43, "asymmetry": 0.93}, "C3": {"Vzz_1e21_V_per_m2": -0.47, "asymmetry": 0.86}, "C4": {"Vzz_1e21_V_per_m2": -2.7, "asymmetry": 0.39}, "C5": {"Vzz_1e21_V_per_m2": 2.45, "asymmetry": 0.18}, "C6": {"Vzz_1e21_V_per_m2": -2.94, "asymmetry": 0.68}, "C7": {"Vzz_1e21_V_per_m2": 2.22, "asymmetry": 0.28}, "C8": {"Vzz_1e21_V_per_m2": 2.53, "asymmetry": 0.41}, "C9": {"Vzz_1e21_V_per_m2": 2.65, "asymmetry": 0.21}, "C10": {"Vzz_1e21_V_per_m2": 0.98, "asymmetry": 0.42}, "H1": {"Vzz_1e21_V_per_m2": 3.08, "asymmetry": 0.09, "isotope": "2H", "quadrupole_coupling_size_MHz": 0.213, "highest_NQR_line_MHz": 0.165}, "H2": {"Vzz_1e21_V_per_m2": 2.87, "asymmetry": 0.07, "isotope": "2H", "quadrupole_coupling_size_MHz": 0.199, "highest_NQR_line_MHz": 0.152}, "H3": {"Vzz_1e21_V_per_m2": 2.87, "asymmetry": 0.06, "isotope": "2H", "quadrupole_coupling_size_MHz": 0.199, "highest_NQR_line_MHz": 0.152}, "H4": {"Vzz_1e21_V_per_m2": 2.89, "asymmetry": 0.1, "isotope": "2H", "quadrupole_coupling_size_MHz": 0.2, "highest_NQR_line_MHz": 0.155}, "H5": {"Vzz_1e21_V_per_m2": 2.79, "asymmetry": 0.04, "isotope": "2H", "quadrupole_coupling_size_MHz": 0.193, "highest_NQR_line_MHz": 0.146}, "H6": {"Vzz_1e21_V_per_m2": 2.78, "asymmetry": 0.07, "isotope": "2H", "quadrupole_coupling_size_MHz": 0.192, "highest_NQR_line_MHz": 0.147}, "H7": {"Vzz_1e21_V_per_m2": 2.25, "asymmetry": 0.27, "isotope": "2H", "quadrupole_coupling_size_MHz": 0.156, "highest_NQR_line_MHz": 0.127}, "H8": {"Vzz_1e21_V_per_m2": 2.77, "asymmetry": 0.03, "isotope": "2H", "quadrupole_coupling_size_MHz": 0.192, "highest_NQR_line_MHz": 0.145}, "H9": {"Vzz_1e21_V_per_m2": 2.84, "asymmetry": 0.02, "isotope": "2H", "quadrupole_coupling_size_MHz": 0.196, "highest_NQR_line_MHz": 0.149}, "O": {"Vzz_1e21_V_per_m2": -12.4, "asymmetry": 0.94, "isotope": "17O", "quadrupole_coupling_size_MHz": 7.65, "highest_NQR_line_MHz": 2.04}, "N1": {"Vzz_1e21_V_per_m2": -9.92, "asymmetry": 0.59, "isotope": "14N", "quadrupole_coupling_size_MHz": 4.9, "highest_NQR_line_MHz": 4.41}, "N2": {"Vzz_1e21_V_per_m2": -9.14, "asymmetry": 1.0, "isotope": "14N", "quadrupole_coupling_size_MHz": 4.52, "highest_NQR_line_MHz": 4.51}, "Cl": {"Vzz_1e21_V_per_m2": 34.4, "asymmetry": 0.07, "Vzz_axis": "towards a neighbouring C", "isotope": "35Cl", "quadrupole_coupling_size_MHz": 68.0, "highest_NQR_line_MHz": 34.0}}}, "ground_state": {"method": "r²SCAN+rVV10", "program": "dft", "energy_above_hull_meV_per_atom": 279, "magnetic_order": "none"}, "notes_on_the_results": {"notes": ["By Löwdin's projections, Cl's p orbital along the axis of Vzz holds 1.29 electrons, and the two across it 1.94 each on average. These counts move charge from anions to cations, so they compare only between sites with like neighbours, and to about 0.03 electron. In our tests such counts followed large changes of a gradient, but not always those of about 10%.", "Where the asymmetry is near 1, Vzz's sign and axis say little.", "The remaining notes are on the crystal's structure and ground state.", "Its volume ends 8% smaller than in the measured structure from which it began. The calculation leaves out thermal and zero-point expansion."]}, "run_times": {"this_property": ["r²SCAN+rVV10 single point with electric field gradients (46 atoms, 105 k-points): 18 s on 16 vCPUs (AMD EPYC).", "r²SCAN+rVV10 single point (46 atoms, 105 k-points): 29 s on 16 vCPUs (AMD EPYC).", "Together these used 13 vCPU-minutes."]}}